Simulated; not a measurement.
{"formula": "Ba2AgGaS4", "space_group": "P2_1/c", "property": "refractive index and optical absorption", "method": {"name": "r²SCAN+rVV10 by independent particles, moved to HSE06's gap, without excitons, local fields, phonons or spin–orbit coupling", "program": "dft", "known_error": "In our tests on 54 crystals with direct gaps over 1.2 eV, it missed the refractive index measured below the gap by 3% on average, while Abbe numbers were about a quarter too high, and absorption near the edge was often only half the measured."}, "notes": ["The onsets share the error of HSE06's gap. In our tests on 80 compounds of Cu or Ag, HSE06 missed the measured gap by 0.35 eV on average, and was usually too narrow.", "The remaining notes are on the crystal's structure and ground state.", "r²SCAN+rVV10 puts Cu's and Ag's filled d levels too high, so such a compound's gap is typically 0.6 to 1.1 eV too narrow, and can close."], "values": {"refractive_index_at_long_wavelengths": 2.32, "electronic_permittivity": 5.41, "refractive_index_at_589_nm": 2.45, "refractive_index_at_589_nm_by_polarisation": {"along b": 2.4, "nearly perpendicular to the ab plane": 2.45, "at 3° from a": 2.49}, "birefringence_at_long_wavelengths": 0.078, "birefringence_at_589_nm": 0.084, "abbe_number": 14, "onset_of_direct_absorption_at_1_per_μm_eV": 3.14, "onset_above_band_gap_eV": 0.17, "onset_of_direct_absorption_at_10_per_μm_eV": 3.7, "direct_absorption_at_589_nm_per_μm": 0, "efficiency_of_an_ideal_solar_cell_0.5_μm_thick_by_direct_absorption_percent": 3.3}, "structure": {"cell": {"a": 8.274, "b": 7.074, "c": 14.535, "beta": 106.61}, "sites": [["Ag", "4e", 0.1867, 0.2253, 0.1222], ["Ba", "4e", 0.06, 0.209, 0.3739], ["Ba", "4e", 0.4422, 0.706, 0.1367], ["Ga", "4e", 0.3062, 0.731, 0.366], ["S", "4e", 0.1228, 0.7404, 0.9582], ["S", "4e", 0.2438, 0.5354, 0.7519], ["S", "4e", 0.2538, 0.0255, 0.7692], ["S", "4e", 0.418, 0.2397, 0.5446]], "relaxed_in": "r²SCAN+rVV10", "starting_structure": "a guess, made by putting other elements into another crystal's structure, and relaxing or resizing it with learned potentials"}, "ground_state": {"method": "r²SCAN+rVV10", "program": "dft", "energy_above_hull_meV_per_atom": 0, "magnetic_order": "none"}, "notes_on_the_results": {"notes": ["Every transition is moved up by 0.60 eV, which makes the least direct gap 2.97 eV, as in HSE06. That is also its band gap.", "The transition across r²SCAN+rVV10's least direct gap, at Γ, is forbidden or nearly so: its Kane energy 2|p|²/m is under 0.01 eV. The first transition at that point whose mean Kane energy is 1 eV or more lies 0.06 eV higher.", "Some polarisation reaches 1 per μm at 3.05 eV, and at 3.30 eV all of them do, a spread of 0.25 eV. The first polarisation lies along b and the last nearly perpendicular to the ab plane, 90° apart.", "Up to 10 eV, the mean ε₂, smoothed by 0.1 eV, has a peak of 7.8 at 7.3 eV.", "Sunlight (AM1.5G) offers 2.0 mA/cm² above the band gap of 2.97 eV, of which a film 500 nm thick on a mirror, with no reflection at its front, absorbs 1.3. With only the radiative loss of a perfect absorber with that gap, a film's efficiency would be 3.3%."]}, "run_times": {"this_property": ["HSE06 single point with band energies (32 atoms, 12 k-points, bands at 6 k-points): 37 s on 32 vCPUs (Intel Xeon).", "r²SCAN+rVV10 single point with independent-particle optics (32 atoms, 24 k-points, 339 bands, k·p interpolation between the k-points): 3.2 min on 16 vCPUs (Intel Xeon).", "r²SCAN+rVV10 single point with independent-particle optics (32 atoms, 24 k-points, 1 k-point for the optics, 96 empty bands): 41 s on 16 vCPUs (AMD EPYC).", "Together these used 82 vCPU-minutes."]}}